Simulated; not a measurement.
{"material": "amorphous Al₀.₆B₀.₄O₁.₅ on SiGe", "family": "amorphous insulators on silicon, germanium and other cubic channels", "design": {"channel": "SiGe", "host": "Al", "guest": "B", "share": 0.4, "nitrogen": 0}, "what": "one periodic stack of amorphous Al₀.₆B₀.₄O₁.₅ and SiGe(001), with two interfaces", "formula": "Al36B24Ge44O106Si44", "method": "A stack is periodic, with two abrupt interfaces on SiGe(001), and has no native oxide, interlayer, hydrogen or fixed charge. The insulator has just enough extra anions to take the electrons of the faces' cut bonds. The channel is an unstrained, ordered cell of eight atoms, and not a random alloy. The insulator was melted and quenched between the faces by the learned potential PET-MAD, with every mass set to 25 u, under restraints that keep the channel whole, its back bonds free of anions, the anions apart and the film unpolarised. Then r²SCAN relaxed it for up to about eight steps at one k-point, with the channel's inner planes held, and lined up the two sides by the potentials at their atoms. The insulator's edges are medians over 6 cells of the glass alone, which PET-MAD quenched and r²SCAN relaxed. They are from PBE0 with 1/ε∞ of exact exchange, in one snapshot of PET-MAD's zero-point and 300 K vibrations. The channel's edges are HSE06's at r²SCAN's lattice, with the valence edge raised as spin–orbit coupling raises r²SCAN's. The code is our DFT code, but for the channel's lattice and spin–orbit shift and the glass's ε∞, which are VASP's.", "check_against_measurements": {"summary": "This method failed its check, against internal photoemission from one group on 12 channels and photoemission from seven groups on silicon. Between channels, a change in the insulator's conduction edge over the channel's valence edge was 0.68 eV off (root mean square), where 0.5 was allowed and predicting no change gives 0.70. A change of insulator was 0.69 eV off for electrons, against 0.64, and 0.87 for holes, against 0.92. Without silica, both were about twice as far off as predicting no change. Against internal photoemission, the conduction edges of insulators other than silica lay 0.5 eV too low on silicon, on average, and 0.5 eV too high on germanium. Barriers for holes were 0.7 eV too high on average, and Al₂O₃'s and HfO₂'s on silicon 0.9 to 2.3 eV too high. Nine of the alloy channels weren't compared, SiGe among them. The channel's gap, which the barrier for electrons subtracts, is unchecked, as are the density, the permittivity and the bonds.", "properties": {}}, "caveats": ["The potential feels no long-range field, and it sets where the ions near the interface end up, and so the interface's dipole. Melting eight pairs again in r²SCAN moved their mean barriers by up to 0.7 eV, and the standard errors leave that out.", "A stack has a gap if r²SCAN gives it over 0.3 eV at its one k-point. The others are averaged in, and the mean is unsound if they are the majority.", "By our own rule, a cell is partly crystallised if its cations' strongest Bragg peak is over half a perfect crystal's. Glassy ones have 0.15 to 0.4 of it, and some lie between.", "The hybrid's gaps of these glasses can miss those of real films by about 2 eV either way. Silica's is 9.9 eV against a measured 8.9 (Afanas'ev and Stesmans, 2000)."], "this_stack": {"electron_barrier_ev": 3.13, "hole_barrier_ev": 4.313, "r2scan_gap_at_one_k_point_ev": 0.237}, "mean_of_all_stacks": {"electron_barrier_ev": 2.544, "hole_barrier_ev": 4.9, "percent_with_a_gap": 90.0}, "partly_crystallised": false, "strongest_bragg_peak_of_the_cations": 0.177, "mean_atom_of_the_channel_faces": {"bonds_to_insulator_anions": 1.938, "bonds_to_insulator_cations": 0.062, "bonds_along_the_face": 0.0, "share_with_under_four_bonds": 0.062}, "largest_force_left_ev_angstrom": 0.068, "quench_ps": 13.8, "structure_from_learned_potential": {"lattice_angstrom": [[11.106, 0.0, 0.0], [0.0, 11.106, 0.0], [0.0, 0.0, 32.32]], "sites_fractional": [["Si", 0.0229, 0.0262, 0.4312], ["Ge", 0.2336, 0.2463, 0.4305], ["Si", 0.9859, 0.4878, 0.4309], ["Ge", 0.2496, 0.7562, 0.4365], ["Si", 0.5158, 0.002, 0.436], ["Ge", 0.7707, 0.284, 0.4345], ["Si", 0.5238, 0.52, 0.4297], ["Ge", 0.7344, 0.7266, 0.4248], ["Si", 0.1179, 0.3795, 0.3865], ["Ge", 0.3881, 0.1278, 0.3918], ["Si", 0.1284, 0.8858, 0.3888], ["Ge", 0.3702, 0.6184, 0.3884], ["Si", 0.625, 0.3788, 0.3877], ["Ge", 0.8722, 0.1265, 0.391], ["Si", 0.6114, 0.8703, 0.3877], ["Ge", 0.8855, 0.6231, 0.385], ["Si", 0.9993, 0.247, 0.345], ["Ge", 0.256, 0.0071, 0.3454], ["Si", 0.0093, 0.754, 0.3451], ["Ge", 0.2444, 0.4986, 0.3435], ["Si", 0.5053, 0.2506, 0.3456], ["Ge", 0.7433, 0.9997, 0.3467], ["Si", 0.495, 0.7465, 0.3443], ["Ge", 0.7493, 0.5018, 0.3434], ["Si", 0.1223, 0.125, 0.3007], ["Ge", 0.3778, 0.375, 0.3007], ["Si", 0.1223, 0.625, 0.3007], ["Ge", 0.3778, 0.875, 0.3007], ["Si", 0.6223, 0.125, 0.3007], ["Ge", 0.8778, 0.375, 0.3007], ["Si", 0.6223, 0.625, 0.3007], ["Ge", 0.8778, 0.875, 0.3007], ["Si", 0.0027, 0.0, 0.2577], ["Ge", 0.2472, 0.25, 0.2577], ["Si", 0.0027, 0.5, 0.2577], ["Ge", 0.2472, 0.75, 0.2577], ["Si", 0.5027, 0.0, 0.2577], ["Ge", 0.7472, 0.25, 0.2577], ["Si", 0.5027, 0.5, 0.2577], ["Ge", 0.7472, 0.75, 0.2577], ["Si", 0.1223, 0.375, 0.2148], ["Ge", 0.3778, 0.125, 0.2148], ["Si", 0.1223, 0.875, 0.2148], ["Ge", 0.3778, 0.625, 0.2148], ["Si", 0.6223, 0.375, 0.2148], ["Ge", 0.8778, 0.125, 0.2148], ["Si", 0.6223, 0.875, 0.2148], ["Ge", 0.8778, 0.625, 0.2148], ["Si", 0.0027, 0.25, 0.1718], ["Ge", 0.2472, 0.0, 0.1718], ["Si", 0.0027, 0.75, 0.1718], ["Ge", 0.2472, 0.5, 0.1718], ["Si", 0.5027, 0.25, 0.1718], ["Ge", 0.7472, 0.0, 0.1718], ["Si", 0.5027, 0.75, 0.1718], ["Ge", 0.7472, 0.5, 0.1718], ["Si", 0.1223, 0.125, 0.1289], ["Ge", 0.3778, 0.375, 0.1289], ["Si", 0.1223, 0.625, 0.1289], ["Ge", 0.3778, 0.875, 0.1289], ["Si", 0.6223, 0.125, 0.1289], ["Ge", 0.8778, 0.375, 0.1289], ["Si", 0.6223, 0.625, 0.1289], ["Ge", 0.8778, 0.875, 0.1289], ["Si", 0.0013, 0.9997, 0.0849], ["Ge", 0.2517, 0.2491, 0.0844], ["Si", 0.0055, 0.4992, 0.0868], ["Ge", 0.2487, 0.7511, 0.0834], ["Si", 0.494, 0.0061, 0.0871], ["Ge", 0.7513, 0.2485, 0.0872], ["Si", 0.4985, 0.5028, 0.0863], ["Ge", 0.7489, 0.7532, 0.0859], ["Si", 0.1318, 0.3828, 0.0438], ["Ge", 0.3815, 0.1265, 0.0386], ["Si", 0.1183, 0.876, 0.0404], ["Ge", 0.3805, 0.6244, 0.04], ["Si", 0.6236, 0.3749, 0.0478], ["Ge", 0.8839, 0.1341, 0.0425], ["Si", 0.6142, 0.883, 0.0473], ["Ge", 0.8903, 0.6318, 0.0456], ["Si", 0.0259, 0.2477, 0.0016], ["Ge", 0.2232, 0.0223, 0.9961], ["Si", 0.023, 0.7273, 0.9967], ["Ge", 0.2423, 0.5099, 0.9915], ["Si", 0.529, 0.2454, 0.0005], ["Ge", 0.7268, 0.0241, 0.0053], ["Si", 0.5342, 0.7332, 0.0032], ["Ge", 0.7429, 0.5157, 0.0087], ["O", 0.1458, 0.5966, 0.6486], ["Al", 0.4431, 0.8266, 0.8346], ["B", 0.5401, 0.5965, 0.6943], ["O", 0.9299, 0.9524, 0.8965], ["O", 0.3913, 0.9475, 0.8702], ["O", 0.7626, 0.9287, 0.966], ["Al", 0.1983, 0.8186, 0.729], ["O", 0.6339, 0.5147, 0.699], ["O", 0.6255, 0.8307, 0.502], ["O", 0.2222, 0.434, 0.7018], ["O", 0.549, 0.5496, 0.9235], ["O", 0.1446, 0.7915, 0.6779], ["O", 0.0725, 0.8731, 0.5583], ["Al", 0.6618, 0.137, 0.5025], ["Al", 0.4554, 0.6447, 0.5925], ["B", 0.7809, 0.1164, 0.7683], ["Al", 0.5603, 0.9957, 0.7788], ["Al", 0.1119, 0.4713, 0.7425], ["O", 0.1526, 0.7704, 0.4861], ["Al", 0.985, 0.8838, 0.6006], ["Al", 0.4455, 0.8021, 0.7321], ["O", 0.5452, 0.0637, 0.9033], ["O", 0.8247, 0.541, 0.6298], ["B", 0.146, 0.2361, 0.7578], ["O", 0.2539, 0.277, 0.4833], ["O", 0.7249, 0.2692, 0.4859], ["Al", 0.7225, 0.5429, 0.5858], ["B", 0.6699, 0.9844, 0.6968], ["O", 0.7794, 0.383, 0.8567], ["B", 0.5458, 0.2193, 0.7618], ["O", 0.5725, 0.275, 0.7251], ["O", 0.0074, 0.9823, 0.6414], ["O", 0.9959, 0.7357, 0.6263], ["O", 0.8257, 0.0016, 0.7641], ["Al", 0.496, 0.4078, 0.919], ["O", 0.1108, 0.7362, 0.7648], ["B", 0.8355, 0.3056, 0.5907], ["O", 0.5126, 0.1504, 0.5254], ["O", 0.3646, 0.3919, 0.8916], ["O", 0.0258, 0.3717, 0.8356], ["O", 0.2056, 0.4933, 0.7865], ["B", 0.8887, 0.0768, 0.8877], ["O", 0.7953, 0.4518, 0.9625], ["B", 0.0513, 0.3188, 0.571], ["O", 0.8131, 0.8711, 0.5338], ["Al", 0.8463, 0.8527, 0.9302], ["B", 0.3274, 0.0318, 0.6491], ["Al", 0.0633, 0.9186, 0.8626], ["O", 0.4896, 0.8445, 0.7829], ["O", 0.4554, 0.1104, 0.759], ["O", 0.1329, 0.1685, 0.7905], ["O", 0.0002, 0.5749, 0.7352], ["B", 0.4581, 0.2167, 0.5568], ["B", 0.7466, 0.8237, 0.5021], ["O", 0.8476, 0.2151, 0.7648], ["Al", 0.522, 0.3733, 0.6883], ["Al", 0.3581, 0.0756, 0.7167], ["B", 0.5062, 0.0083, 0.8697], ["O", 0.902, 0.7556, 0.7598], ["Al", 0.7574, 0.4587, 0.6701], ["O", 0.1167, 0.1432, 0.9861], ["O", 0.7213, 0.3671, 0.5807], ["O", 0.5148, 0.2937, 0.7958], ["O", 0.9977, 0.9722, 0.4761], ["B", 0.2159, 0.6974, 0.856], ["O", 0.6263, 0.353, 0.6451], ["O", 0.3382, 0.1844, 0.5572], ["O", 0.4751, 0.3316, 0.9665], ["O", 0.378, 0.7324, 0.4731], ["Al", 0.2889, 0.5336, 0.6613], ["O", 0.732, 0.0688, 0.5435], ["Al", 0.3294, 0.601, 0.7849], ["O", 0.6286, 0.6148, 0.4428], ["Al", 0.1657, 0.4453, 0.8387], ["O", 0.6313, 0.0698, 0.4546], ["B", 0.3815, 0.887, 0.594], ["B", 0.5141, 0.413, 0.8065], ["O", 0.2291, 0.0673, 0.6746], ["O", 0.7284, 0.763, 0.9048], ["O", 0.8216, 0.6255, 0.5576], ["O", 0.9549, 0.7702, 0.9561], ["O", 0.7966, 0.1171, 0.9107], ["Al", 0.1078, 0.9175, 0.5097], ["O", 0.6493, 0.6428, 0.9952], ["O", 0.4639, 0.67, 0.5389], ["O", 0.6571, 0.1253, 0.7754], ["O", 0.2502, 0.231, 0.7315], ["O", 0.3291, 0.1828, 0.9051], ["Al", 0.9352, 0.6123, 0.5941], ["O", 0.3303, 0.5473, 0.6072], ["O", 0.3285, 0.9167, 0.7273], ["O", 0.742, 0.7934, 0.8303], ["Al", 0.0827, 0.2016, 0.8421], ["O", 0.0605, 0.3201, 0.7443], ["O", 0.4537, 0.4793, 0.4714], ["B", 0.6809, 0.7752, 0.8641], ["O", 0.0463, 0.5511, 0.4699], ["O", 0.1859, 0.5823, 0.8635], ["B", 0.6167, 0.3304, 0.6039], ["Al", 0.653, 0.1651, 0.9185], ["B", 0.7919, 0.9721, 0.5567], ["O", 0.4136, 0.785, 0.6128], ["O", 0.6333, 0.1538, 0.9774], ["O", 0.4352, 0.9588, 0.4771], ["O", 0.7448, 0.0253, 0.6715], ["O", 0.215, 0.2965, 0.8562], ["O", 0.5789, 0.444, 0.8416], ["Al", 0.2012, 0.1925, 0.5248], ["O", 0.5838, 0.5702, 0.6047], ["Al", 0.8728, 0.0787, 0.641], ["O", 0.5031, 0.7837, 0.9579], ["Al", 0.9123, 0.4638, 0.8581], ["Al", 0.3861, 0.5892, 0.5008], ["O", 0.9638, 0.1454, 0.6876], ["O", 0.2222, 0.0347, 0.5127], ["B", 0.9042, 0.4159, 0.945], ["O", 0.4137, 0.9098, 0.5521], ["Al", 0.3808, 0.0421, 0.522], ["O", 0.3234, 0.7129, 0.8291], ["Al", 0.919, 0.2633, 0.7212], ["O", 0.1523, 0.0494, 0.8662], ["O", 0.8445, 0.9671, 0.5957], ["O", 0.5411, 0.7132, 0.702], ["Al", 0.5756, 0.697, 0.9204], ["Al", 0.8841, 0.7417, 0.8164], ["O", 0.9643, 0.3198, 0.9644], ["O", 0.9356, 0.3661, 0.5778], ["Al", 0.0775, 0.031, 0.6858], ["O", 0.1613, 0.7971, 0.8707], ["O", 0.9485, 0.4659, 0.9114], ["O", 0.0654, 0.217, 0.5488], ["O", 0.4326, 0.0552, 0.6679], ["O", 0.5655, 0.9848, 0.8343], ["O", 0.3123, 0.9751, 0.612], ["O", 0.1489, 0.3789, 0.5858], ["Al", 0.2007, 0.5213, 0.576], ["O", 0.1189, 0.1341, 0.4357], ["O", 0.831, 0.2088, 0.6141], ["B", 0.6637, 0.3778, 0.8628], ["O", 0.8873, 0.3909, 0.4452], ["O", 0.6154, 0.3102, 0.8976], ["O", 0.2557, 0.9701, 0.9473], ["O", 0.9456, 0.1397, 0.8588], ["O", 0.1274, 0.6299, 0.9909], ["O", 0.5152, 0.2867, 0.5854], ["O", 0.4377, 0.5285, 0.6828], ["O", 0.0782, 0.9505, 0.7332], ["O", 0.4503, 0.5024, 0.7872], ["O", 0.376, 0.307, 0.6785], ["Al", 0.4749, 0.8133, 0.5096], ["Al", 0.2793, 0.0361, 0.8989], ["B", 0.0059, 0.6852, 0.7522], ["O", 0.8604, 0.3787, 0.6948], ["B", 0.2828, 0.3229, 0.7031], ["B", 0.3075, 0.2867, 0.8854], ["O", 0.9193, 0.607, 0.8367], ["O", 0.8098, 0.774, 0.47], ["O", 0.2487, 0.5551, 0.5238], ["O", 0.978, 0.8778, 0.8194], ["Al", 0.1083, 0.6305, 0.5098], ["O", 0.3237, 0.6954, 0.7405], ["Al", 0.9555, 0.9158, 0.7663], ["O", 0.598, 0.9411, 0.7235], ["O", 0.5554, 0.7556, 0.8673], ["O", 0.067, 0.6026, 0.5625], ["B", 0.098, 0.7096, 0.6521]]}, "structure_after_r2scan": {"lattice_angstrom": [[11.106, 0.0, 0.0], [0.0, 11.106, 0.0], [0.0, 0.0, 32.32]], "sites_fractional": [["Si", 0.0223, 0.0199, 0.4295], ["Ge", 0.2321, 0.2393, 0.4297], ["Si", 0.9836, 0.4805, 0.4264], ["Ge", 0.2472, 0.7499, 0.4349], ["Si", 0.516, 0.9952, 0.4334], ["Ge", 0.7687, 0.2786, 0.4324], ["Si", 0.5205, 0.5138, 0.4259], ["Ge", 0.7316, 0.7203, 0.4224], ["Si", 0.1187, 0.3712, 0.3853], ["Ge", 0.3879, 0.1256, 0.3916], ["Si", 0.1288, 0.8828, 0.3877], ["Ge", 0.3669, 0.6135, 0.3863], ["Si", 0.6247, 0.3729, 0.3862], ["Ge", 0.8703, 0.1211, 0.3907], ["Si", 0.611, 0.8646, 0.3864], ["Ge", 0.8842, 0.6212, 0.3833], ["Si", 0.9968, 0.2427, 0.3443], ["Ge", 0.2555, 0.0054, 0.3448], ["Si", 0.0084, 0.7525, 0.3441], ["Ge", 0.2409, 0.4941, 0.3423], ["Si", 0.5032, 0.2486, 0.3444], ["Ge", 0.7415, 0.9971, 0.3457], ["Si", 0.492, 0.7442, 0.3432], ["Ge", 0.7474, 0.499, 0.3424], ["Si", 0.1223, 0.125, 0.3007], ["Ge", 0.3778, 0.375, 0.3007], ["Si", 0.1223, 0.625, 0.3007], ["Ge", 0.3778, 0.875, 0.3007], ["Si", 0.6223, 0.125, 0.3007], ["Ge", 0.8778, 0.375, 0.3007], ["Si", 0.6223, 0.625, 0.3007], ["Ge", 0.8778, 0.875, 0.3007], ["Si", 0.0027, 0.0, 0.2577], ["Ge", 0.2472, 0.25, 0.2577], ["Si", 0.0027, 0.5, 0.2577], ["Ge", 0.2472, 0.75, 0.2577], ["Si", 0.5027, 0.0, 0.2577], ["Ge", 0.7472, 0.25, 0.2577], ["Si", 0.5027, 0.5, 0.2577], ["Ge", 0.7472, 0.75, 0.2577], ["Si", 0.1223, 0.375, 0.2148], ["Ge", 0.3778, 0.125, 0.2148], ["Si", 0.1223, 0.875, 0.2148], ["Ge", 0.3778, 0.625, 0.2148], ["Si", 0.6223, 0.375, 0.2148], ["Ge", 0.8778, 0.125, 0.2148], ["Si", 0.6223, 0.875, 0.2148], ["Ge", 0.8778, 0.625, 0.2148], ["Si", 0.0027, 0.25, 0.1718], ["Ge", 0.2472, 0.0, 0.1718], ["Si", 0.0027, 0.75, 0.1718], ["Ge", 0.2472, 0.5, 0.1718], ["Si", 0.5027, 0.25, 0.1718], ["Ge", 0.7472, 0.0, 0.1718], ["Si", 0.5027, 0.75, 0.1718], ["Ge", 0.7472, 0.5, 0.1718], ["Si", 0.1223, 0.125, 0.1289], ["Ge", 0.3778, 0.375, 0.1289], ["Si", 0.1223, 0.625, 0.1289], ["Ge", 0.3778, 0.875, 0.1289], ["Si", 0.6223, 0.125, 0.1289], ["Ge", 0.8778, 0.375, 0.1289], ["Si", 0.6223, 0.625, 0.1289], ["Ge", 0.8778, 0.875, 0.1289], ["Si", 0.0009, 0.9991, 0.0849], ["Ge", 0.2547, 0.2462, 0.0846], ["Si", 0.0001, 0.5032, 0.0871], ["Ge", 0.2441, 0.7558, 0.0835], ["Si", 0.4928, 0.0055, 0.0858], ["Ge", 0.7497, 0.2511, 0.0862], ["Si", 0.5025, 0.499, 0.086], ["Ge", 0.7485, 0.753, 0.0859], ["Si", 0.12, 0.3724, 0.0464], ["Ge", 0.3808, 0.1256, 0.0357], ["Si", 0.117, 0.8797, 0.038], ["Ge", 0.3931, 0.6351, 0.0418], ["Si", 0.626, 0.3763, 0.0436], ["Ge", 0.8829, 0.132, 0.0424], ["Si", 0.617, 0.8838, 0.0461], ["Ge", 0.8852, 0.6313, 0.0433], ["Si", 0.0179, 0.2451, 0.0004], ["Ge", 0.2185, 0.0265, 0.9928], ["Si", 0.0203, 0.7293, 0.9967], ["Ge", 0.2264, 0.5289, 0.0116], ["Si", 0.5299, 0.2428, 0.9982], ["Ge", 0.7301, 0.0212, 0.0042], ["Si", 0.5389, 0.7417, 0.0001], ["Ge", 0.7425, 0.5185, 0.0028], ["O", 0.1473, 0.5601, 0.6344], ["Al", 0.4328, 0.8066, 0.8368], ["B", 0.5374, 0.5889, 0.6941], ["O", 0.926, 0.938, 0.8921], ["O", 0.3955, 0.9333, 0.8691], ["O", 0.7634, 0.9307, 0.9629], ["Al", 0.2053, 0.7906, 0.724], ["O", 0.6266, 0.4998, 0.6951], ["O", 0.626, 0.8229, 0.4981], ["O", 0.216, 0.4316, 0.7008], ["O", 0.5421, 0.5371, 0.9201], ["O", 0.1606, 0.7422, 0.6731], ["O", 0.0692, 0.8607, 0.5568], ["Al", 0.665, 0.1241, 0.5005], ["Al", 0.4585, 0.6244, 0.5878], ["B", 0.7965, 0.0755, 0.7647], ["Al", 0.5541, 0.0061, 0.7829], ["Al", 0.1069, 0.4547, 0.7414], ["O", 0.1489, 0.7613, 0.4836], ["Al", 0.9811, 0.8599, 0.5993], ["Al", 0.4548, 0.8012, 0.7353], ["O", 0.546, 0.0363, 0.9093], ["O", 0.8247, 0.5132, 0.6285], ["B", 0.1528, 0.2223, 0.7509], ["O", 0.2535, 0.2658, 0.4828], ["O", 0.7266, 0.2579, 0.4841], ["Al", 0.7217, 0.516, 0.5841], ["B", 0.6597, 0.9648, 0.6973], ["O", 0.7732, 0.3405, 0.8475], ["B", 0.4765, 0.2316, 0.759], ["O", 0.4979, 0.2893, 0.7235], ["O", 0.9975, 0.9479, 0.643], ["O", 0.9975, 0.7085, 0.623], ["O", 0.8384, 0.9616, 0.7562], ["Al", 0.4946, 0.3935, 0.9149], ["O", 0.106, 0.7018, 0.7555], ["B", 0.8349, 0.2791, 0.5905], ["O", 0.5152, 0.1316, 0.5236], ["O", 0.3652, 0.3755, 0.8859], ["O", 0.0219, 0.3481, 0.8263], ["O", 0.2012, 0.4791, 0.7849], ["B", 0.8881, 0.0633, 0.8825], ["O", 0.7972, 0.4763, 0.9536], ["B", 0.0489, 0.2952, 0.5669], ["O", 0.8112, 0.8515, 0.533], ["Al", 0.844, 0.8458, 0.9287], ["B", 0.3246, 0.0202, 0.6453], ["Al", 0.0589, 0.8997, 0.8596], ["O", 0.4857, 0.8537, 0.7877], ["O", 0.4409, 0.107, 0.7574], ["O", 0.1508, 0.1539, 0.7836], ["O", 0.9855, 0.5431, 0.7298], ["B", 0.4588, 0.1955, 0.5549], ["B", 0.7464, 0.8094, 0.5], ["O", 0.8733, 0.1703, 0.7653], ["Al", 0.5056, 0.377, 0.6804], ["Al", 0.3516, 0.0589, 0.713], ["B", 0.5062, 0.005, 0.8718], ["O", 0.8971, 0.7247, 0.7569], ["Al", 0.7533, 0.4369, 0.6696], ["O", 0.114, 0.1506, 0.9815], ["O", 0.7206, 0.3409, 0.5801], ["O", 0.4768, 0.2856, 0.7967], ["O", 0.9954, 0.9632, 0.4741], ["B", 0.206, 0.6792, 0.8571], ["O", 0.6207, 0.3315, 0.644], ["O", 0.339, 0.1642, 0.5545], ["O", 0.4695, 0.3204, 0.9627], ["O", 0.3767, 0.7226, 0.4702], ["Al", 0.2924, 0.498, 0.6527], ["O", 0.7389, 0.0535, 0.5403], ["Al", 0.321, 0.5906, 0.7855], ["O", 0.6237, 0.6097, 0.4393], ["Al", 0.156, 0.4279, 0.8362], ["O", 0.6322, 0.0608, 0.4522], ["B", 0.3861, 0.8685, 0.5906], ["B", 0.4996, 0.4053, 0.808], ["O", 0.2221, 0.0438, 0.6701], ["O", 0.7275, 0.7522, 0.9043], ["O", 0.8174, 0.6003, 0.5559], ["O", 0.9533, 0.7657, 0.9551], ["O", 0.798, 0.1086, 0.9052], ["Al", 0.1035, 0.9068, 0.5081], ["O", 0.6485, 0.6471, 0.9871], ["O", 0.4705, 0.6544, 0.5344], ["O", 0.6763, 0.0916, 0.7686], ["O", 0.2536, 0.2226, 0.7214], ["O", 0.336, 0.164, 0.8964], ["Al", 0.9334, 0.5866, 0.5911], ["O", 0.3367, 0.5242, 0.5995], ["O", 0.3299, 0.9019, 0.7228], ["O", 0.7409, 0.775, 0.8294], ["Al", 0.0838, 0.1816, 0.8346], ["O", 0.0625, 0.3011, 0.7387], ["O", 0.4501, 0.4693, 0.4671], ["B", 0.6794, 0.7609, 0.8636], ["O", 0.0508, 0.5446, 0.464], ["O", 0.173, 0.5637, 0.8619], ["B", 0.6149, 0.3069, 0.6027], ["Al", 0.6536, 0.1455, 0.9177], ["B", 0.7922, 0.9548, 0.555], ["O", 0.4193, 0.7655, 0.6083], ["O", 0.6383, 0.1522, 0.9763], ["O", 0.4339, 0.9474, 0.4733], ["O", 0.7375, 0.002, 0.672], ["O", 0.2073, 0.2813, 0.8537], ["O", 0.5784, 0.4216, 0.8399], ["Al", 0.2001, 0.1779, 0.5234], ["O", 0.5827, 0.5451, 0.6017], ["Al", 0.8669, 0.0521, 0.6414], ["O", 0.4942, 0.7785, 0.9548], ["Al", 0.9016, 0.4274, 0.8503], ["Al", 0.384, 0.5774, 0.4976], ["O", 0.9635, 0.1237, 0.6848], ["O", 0.221, 0.02, 0.5097], ["B", 0.8958, 0.4095, 0.9404], ["O", 0.4144, 0.8934, 0.5485], ["Al", 0.3792, 0.0258, 0.5189], ["O", 0.3141, 0.6967, 0.8306], ["Al", 0.9182, 0.2366, 0.7206], ["O", 0.1539, 0.0277, 0.8591], ["O", 0.8413, 0.9467, 0.5946], ["O", 0.5459, 0.7, 0.7073], ["Al", 0.5783, 0.6833, 0.922], ["Al", 0.8773, 0.7132, 0.8135], ["O", 0.9431, 0.3256, 0.9686], ["O", 0.9346, 0.3402, 0.5773], ["Al", 0.0735, 0.0078, 0.6841], ["O", 0.1539, 0.7789, 0.8725], ["O", 0.942, 0.422, 0.9031], ["O", 0.0599, 0.1902, 0.5462], ["O", 0.4251, 0.0615, 0.6641], ["O", 0.5632, 0.0274, 0.8365], ["O", 0.3188, 0.9566, 0.6094], ["O", 0.1498, 0.3592, 0.5762], ["Al", 0.1951, 0.5081, 0.5731], ["O", 0.1139, 0.1311, 0.4346], ["O", 0.8285, 0.1831, 0.6141], ["B", 0.6609, 0.3473, 0.859], ["O", 0.8809, 0.3901, 0.4422], ["O", 0.6146, 0.2906, 0.8958], ["O", 0.2423, 0.9685, 0.9438], ["O", 0.9483, 0.1191, 0.8525], ["O", 0.1262, 0.629, 0.987], ["O", 0.5144, 0.2643, 0.584], ["O", 0.4331, 0.531, 0.6782], ["O", 0.0853, 0.9173, 0.7287], ["O", 0.4459, 0.5007, 0.7902], ["O", 0.3482, 0.3303, 0.6617], ["Al", 0.4769, 0.7993, 0.5064], ["Al", 0.2762, 0.0206, 0.8943], ["B", 0.9964, 0.6535, 0.7465], ["O", 0.8367, 0.3429, 0.6969], ["B", 0.2726, 0.3216, 0.6949], ["B", 0.3076, 0.2704, 0.8797], ["O", 0.9054, 0.573, 0.8308], ["O", 0.8099, 0.7595, 0.4681], ["O", 0.2464, 0.5485, 0.5207], ["O", 0.9826, 0.8431, 0.8161], ["Al", 0.1063, 0.6182, 0.5061], ["O", 0.3312, 0.6931, 0.7447], ["Al", 0.9649, 0.8776, 0.7624], ["O", 0.5751, 0.9265, 0.7204], ["O", 0.5543, 0.7447, 0.8671], ["O", 0.0588, 0.5828, 0.557], ["B", 0.1042, 0.6736, 0.6454]]}, "definitions": "The barrier for holes is the channel's valence edge less the insulator's, and that for electrons is the insulator's conduction edge less the channel's. By our own rule, the glass's valence edge passes over one filled level for every 20 anions, which in oxides usually puts it 0.2 to 0.7 eV under the highest, and with nitrogen can put it further. Its conduction edge passes over up to as many empty levels that are spread over fewer than ten atoms.", "run_times": ["r²SCAN and HSE06 on the channel's crystal in our DFT code (8 atoms): 40 s on 16 vCPUs (AMD EPYC).", "melt, quench and vibrations of the glass with PET-MAD, 6 runs (125 atoms): 1,230 to 2,895 s each on 4 vCPUs (AMD EPYC, Intel Xeon).", "r²SCAN relaxation of the glass in our DFT code, 6 runs (125 atoms): 151 to 278 s each on 16 vCPUs (AMD EPYC).", "levels of the glass in our DFT code, once with HSE06 and twice with dielectric-dependent PBE0, 6 runs (125 atoms): 172 to 465 s each on 16 vCPUs (AMD EPYC, Intel Xeon).", "melt and quench of the insulator on the channel with PET-MAD, 10 runs (254 atoms): 1,267 to 2,051 s each on 16 vCPUs (AMD EPYC).", "r²SCAN relaxation of the stack in our DFT code, 10 runs (254 atoms): 159 to 677 s each on 16 vCPUs (AMD EPYC, Intel Xeon)."]}